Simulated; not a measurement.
{"formula": "AgCu3V4O12", "space_group": "Im-3", "property": "magnetic ordering temperature, exchange couplings and magnons", "method": {"name": "r²SCAN linear response, with a classical Monte Carlo", "program": "The DFT code and UppASD 6.0.2"}, "notes": ["The spins are turned slightly, with all the electrons free to relax, and the energy is mapped on E = −Σ J e·e over pairs of unit vectors, so a positive J favours parallel spins.", "The Curie–Weiss temperature is much rougher than an ordering temperature, and can have the wrong sign where couplings compete.", "A coupling's neighbours are the number of such pairs that an atom of its first site has, on average.", "The remaining notes are on the crystal's structure and ground state.", "The measured crystal that matches it was made under high pressure, and may be only metastable at normal pressure.", "r²SCAN binds monovalent Cu in oxides too weakly against divalent Cu and the metal, by about 0.1 eV for each Cu atom in our test against measurement. So it makes Cu₂O unstable against CuO and Cu, though the real one is stable.", "Without a U, r²SCAN can turn an insulating oxide or halide with moments into a metal.", "r²SCAN can give a metal moments that are too large, or that the real one lacks, and can choose the wrong order."], "caution": "Some of these results are doubtful; see the notes after them.", "structure": {"cell": {"a": 7.252}, "sites": [["Ag", "2a", 0, 0, 0], ["Cu", "6b", 0, 0.5, 0.5], ["V", "8c", 0.25, 0.25, 0.25], ["O", "24g", 0, 0.1875, 0.3053]], "relaxed_in": "r²SCAN", "starting_structure": "a measured one from the Crystallography Open Database"}, "values": {"curie_temperature_K": 314, "mean_field_temperature_K": 384, "curie_weiss_temperature_K": 384, "model_keeps_the_order": true, "magnon_bandwidth_meV": 497, "mean_spins_by_hirshfeld_partitioning_μB": {"V": 0.64}, "chief_couplings": [{"pair": "V–V", "distance_Å": 3.63, "neighbours": 6, "J_meV": 12.3}, {"pair": "V–V", "distance_Å": 5.13, "neighbours": 12, "J_meV": 1.4}, {"pair": "V–V", "distance_Å": 6.28, "neighbours": 8, "J_meV": -0.5}, {"pair": "V–V", "distance_Å": 8.11, "neighbours": 24, "J_meV": 0.38}]}, "ground_state": {"method": "r²SCAN", "program": "dft", "energy_above_hull_meV_per_atom": 63, "magnetic_order": "ferrimagnetic"}, "notes_on_the_results": {"notes": ["An oxide or a halide without a gap is often a false metal, whose couplings can be far from the real crystal's.", "In this calculation it is a metal. The moment on Cu (0.49 μB) counts as induced, and not as a spin. Induced moments are by Hirshfeld's partitioning. The spins of V are given the atoms' own moments, by Hirshfeld's partitioning, since the DFT code's figure for the moment that turns with each is much smaller, or of the other sign. The magnons depend on that choice, and are rough.", "All of one atom's couplings add up to: V +99.3 meV. The model fades them out between 12 and 24 Å, and each sum is of the faded ones, though the chief couplings are given whole.", "In the model this order is stable against every small turn, so no spiral, canting or other order lies lower.", "Moments this small change their size as they turn, which the model leaves out, so the temperatures may be wrong by a factor of two or more.", "The magnons are from linear spin-wave theory without anisotropy, and no stiffness is given for the long waves, since it would rest on the net moment, and these spins don't add up to the crystal's. The higher magnons would be broadened by the electrons' spin flips. The model holds these small moments at a fixed size, so its magnons may be far off.", "The response is on a k-mesh of 512 points, with a smearing of 0.1 eV.", "A metal's distant couplings converge slowly. In our test on 142 metals of up to 16 atoms, by the force theorem, a k-mesh 1.5 times as fine, with the couplings faded out by 36 Å, changed the mean-field temperature by a median 1%. It changed those stiffnesses and magnon speeds that we would give as values by a median 3%, and one in ten by over 14%, and it reversed the order's stability against small turns in 9 of the metals."]}, "run_times": {"this_property": ["r²SCAN single point (20 atoms, 5×5×5 k-mesh, spin-polarised, light settings): 11 s on 4 vCPUs (AMD EPYC).", "r²SCAN single point with exchange couplings (20 atoms, 8×8×8 k-mesh, spin-polarised): 20 min on 8 vCPUs (Intel Xeon).", "UppASD, classical Heisenberg Monte Carlo temperature scan with the model's ground state and spin waves (4 spins and 2,424 couplings per cell, supercells of some thousands of spins): 5.5 min on 2 vCPUs (AMD EPYC).", "Together these used 2.8 vCPU-hours."]}}